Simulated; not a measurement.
{"material": "amorphous Si₅₀P₂₆B₂₄ oxide", "nominal_atomic_percent": {"B": 7.97, "O": 66.78, "P": 8.64, "Si": 16.61}, "how_its_cells_were_made": "The learned potential PET-MAD-S 1.6 cooled 6 melts of about 97 atoms (starting temperature 4300 to 4500 K) at 120 K/ps, with its pressure corrected to DFT's, to 45% of their starting temperature, and then to 300 K in a few ps. VASP, in r²SCAN+rVV10 without spin, then relaxed each glass's atoms and volume at 0 K. Springs kept the hot anions from pairing. So fast a quench leaves more disorder than a real glass has, and the composition may really crystallise or unmix.", "cell": "Number 1 of 6. One cell's values scatter about the glass's.", "atoms_in_the_cell": {"B": 8, "O": 66, "P": 8, "Si": 17}, "structure": {"method": "A learned potential's quench, last relaxed in r²SCAN+rVV10 by our DFT code.", "cubic_cell_side_angstrom": 11.116, "positions_angstrom": {"B": [[7.63, 5.21, 1.73], [5.71, 0.78, 4.85], [10.93, 0.77, 5.51], [7.66, 2.28, 10.35], [7.74, 2.84, 1.61], [10.71, 5.92, 5.96], [0.69, 0.61, 11.07], [2.35, 6.34, 9.18]], "O": [[1.46, 8.34, 1.42], [5.8, 9.87, 1.77], [8.41, 7.64, 5.16], [11.06, 8.93, 10.52], [7.31, 6.31, 7.1], [9.85, 6.55, 6.81], [5.08, 0.85, 9.4], [7.76, 4.04, 2.36], [10.76, 4.95, 2.2], [2.25, 1.55, 3.17], [9.59, 10.24, 9.12], [10.95, 6.52, 0.31], [4.22, 1.55, 1.45], [0.9, 1.58, 5.4], [6.95, 2.44, 9.07], [0.74, 0.06, 9.8], [1.59, 6.21, 3.49], [3.13, 6.63, 5.54], [1.82, 1.14, 0.49], [0.92, 5.76, 6.4], [1.05, 9.69, 3.74], [8.56, 8.51, 7.5], [2.3, 3.67, 10.45], [7.47, 3.19, 0.16], [1.22, 5.38, 9.03], [7.06, 8.43, 0.38], [4.42, 9.91, 7.88], [0.01, 10.58, 5.87], [8.93, 2.05, 1.77], [7.04, 1.08, 4.92], [2.96, 0.93, 7.43], [4.57, 7.5, 1.01], [10.42, 5.45, 4.75], [4.28, 6.01, 3.19], [3.61, 5.64, 9.39], [4.84, 3.41, 3.08], [9.68, 1.25, 5.29], [0.12, 3.06, 9.27], [10.11, 7.37, 2.55], [5.03, 0.97, 3.69], [2.06, 7.28, 10.21], [2.74, 10.07, 5.76], [8.49, 10.52, 1.44], [4.78, 9.53, 10.42], [4.84, 2.69, 7.65], [6.31, 9.1, 5.1], [10.68, 0.5, 0.68], [4.82, 3.27, 10.06], [2.48, 7.11, 7.86], [6.9, 10.02, 8.97], [6.61, 1.9, 1.98], [8.36, 1.12, 10.5], [0.67, 9.33, 8.11], [6.47, 5.91, 1.68], [8.2, 11.11, 7.05], [3.15, 8.29, 3.46], [3.12, 2.78, 5.52], [5.03, 0.37, 5.95], [7.69, 8.51, 3.0], [8.71, 5.83, 1.07], [2.89, 10.43, 1.98], [2.3, 3.43, 7.96], [8.6, 10.07, 4.65], [4.13, 4.93, 0.8], [1.12, 8.09, 5.86], [1.17, 3.74, 3.98]], "P": [[8.39, 7.17, 6.7], [1.94, 6.93, 6.48], [5.43, 2.32, 9.03], [5.22, 2.1, 2.57], [7.62, 8.86, 4.51], [10.09, 6.26, 1.6], [0.01, 9.88, 9.28], [1.34, 3.85, 9.19]], "Si": [[4.89, 6.04, 1.7], [5.33, 10.32, 9.14], [5.44, 8.78, 0.57], [3.25, 2.47, 7.1], [3.73, 4.46, 10.46], [1.9, 2.42, 4.48], [8.35, 0.35, 5.49], [3.06, 6.75, 3.88], [3.78, 10.82, 6.71], [2.76, 0.91, 1.79], [0.89, 7.75, 0.04], [9.1, 0.78, 0.83], [7.39, 9.4, 1.66], [2.1, 9.19, 2.61], [0.43, 5.09, 3.61], [8.3, 9.97, 8.17], [1.23, 9.66, 5.35]]}}, "density": {"method": "The volume that VASP's r²SCAN+rVV10 gave after the learned potential's quench.", "known_error": "It was 4% from the measured density (root mean square) in 45 oxide glasses and dense films.", "g_per_cm3": 2.26}, "thermal_conductivity": {"method": "Calculated by the harmonic theory of Allen and Feldman, in r²SCAN+rVV10 without spin, by our plane-wave PAW DFT code. That relaxed the cell's atoms again at its volume, to 0.003 eV/Å, and found its force constants by perturbation theory, at 500 eV and Γ. They were interpolated to 4×4×4 wavevectors, with the long-ranged forces of the Born charges. A mode's diffusivity sums its couplings to the others by the heat flux, and we gave that sum's delta function a Gaussian's standard deviation of 1.7 meV, which is four spacings of the lower half of the modes. The modes have Bose–Einstein statistics, and the structure is frozen at every temperature. Anharmonicity, the long free paths of sound waves, any electrons' heat and a film's interfaces are left out.", "known_error": "It usually reads low, and it failed its check on films. For about 55 bulk oxide glasses at room temperature, it gave a median 0.8 of the measured value, and 0.65 to 1.1 for eight in ten. About a quarter of those were measured as diffusivities, which we multiplied by our own heat capacities. For 19 oxide and nitride films the median was 0.8 too, but that range was 0.5 to 1.6, and it predicted the changes between one laboratory's films no better than assuming none. In–Zn and In–Ga–Zn oxides read 0.45 to 0.75, and no oxide of Hf or Zr could be checked. Other temperatures are nearly unchecked, and the cold values can be much lower still, as Si₃N₄'s was at 100 K.", "cautions": ["Some of these results are doubtful; see the notes after them."], "at_300_k_w_per_m_k": 0.793, "along_x_y_and_z_at_300_k_w_per_m_k": [0.778, 0.781, 0.82], "by_temperature_w_per_m_k": {"100 K": 0.404, "150 K": 0.552, "200 K": 0.657, "250 K": 0.734, "300 K": 0.793, "400 K": 0.876, "500 K": 0.931, "600 K": 0.968}, "notes_on_the_results": {"cautions": ["In this cell, some interpolated modes away from Γ are imaginary, and are left out."]}}, "dielectric_response": {"method": "Perturbation theory in r²SCAN+rVV10 by our DFT code, on a shifted 2×2×2 mesh, with the ions' part from the harmonic modes at Γ. One soft mode can dominate that part in a cell.", "known_error": "These weren't themselves checked against measurements. In 356 oxide cells both constants were a median 2% above those of a method in VASP, whose static constant erred by about 25% against measured oxides. That one was 1.6 to 1.8 times too high for five of nine films with much La or Zr, and only 0.4 to 0.6 of the four highest measured constants, those of Nb₂O₅, SrTa₂O₆, LaLuO₃ and a bismuth borate.", "electronic_dielectric_constant": 2.2, "static_dielectric_constant": 4.01, "mean_born_charges_e": {"B": 2.35, "O": -1.54, "P": 3.38, "Si": 3.28}}, "run_times": ["r²SCAN+rVV10 relaxation, perturbation theory with a field and Allen–Feldman sums in our DFT code (99 atoms): 343 s on 16 vCPUs (AMD EPYC)."]}